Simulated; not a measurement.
{"formula": "GdRhSi3", "space_group": "I4mm", "property": "altermagnetism and spin splitting", "method": {"name": "r²SCAN", "program": "dft", "known_error": "Its classing of a given order agreed with a second analysis for all 137 antiferromagnets in our tests, so it is as sure as the calculated order and structure."}, "notes": ["The remaining notes are on the crystal's structure and ground state.", "r²SCAN can choose the wrong magnetic order in a metal."], "structure": {"cell": {"a": 4.169, "c": 9.785}, "sites": [["Gd", "2a", 0, 0, 0], ["Rh", "2a", 0, 0, 0.3446], ["Si", "2a", 0, 0, 0.5826], ["Si", "4b", 0, 0.5, 0.2336]], "relaxed_in": "r²SCAN", "starting_structure": "a calculated one from the Open Quantum Materials Database"}, "values": {"is_altermagnet": false, "largest_spin_moment_within_a_sphere_μB": 7.05}, "ground_state": {"method": "r²SCAN", "program": "dft", "energy_above_hull_meV_per_atom": 0, "magnetic_order": "antiferromagnetic"}, "notes_on_the_results": {"notes": ["In the calculated order, spins are parallel out to 4.17 Å, and opposed in all of the Gd–Gd pairs at 5.71 Å and in none at 5.90 Å. The real crystal's pattern can be another.", "It isn't an altermagnet, since a translation takes one spin's atoms to the other's, which makes the two spins' bands the same at every k-point. None of the orders that were searched is one."]}}